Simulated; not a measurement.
{"formula": "AgBiP2Se6", "space_group": "R-3", "property": "the band gap as a Kohn–Sham gap plus an explicit derivative discontinuity", "method": {"name": "the GLLB-SC potential, starting from the crystal as relaxed in r²SCAN+rVV10", "program": "GPAW 26.7.0", "run_in": "GLLB-SC", "in_general": "Kuisma and colleagues' potential (2010) models exact exchange, and jumps when an electron is added. It runs self-consistently on the ground state's structure, in any antiferromagnetic order, without spin–orbit coupling. Against measured gaps (Tran and Blaha's list, 2017), at measured cells, ours err by 0.35 eV without bias for 29 common s–p semiconductors. They average 0.8 eV too high for 19 wide-gap insulators, and 0.9 too low for four copper(I) compounds. GPAW gives the levels and the discontinuity, and our own scripts find the band edges. Any check in JDFTx uses pseudopotentials from an atomic solver of our own, since it can't read GPAW's files."}, "structure": {"cell": {"a": 6.665, "c": 40.044}, "sites": [["Ag", "6c", 0, 0, 0.0932], ["Bi", "6c", 0, 0, 0.4125], ["P", "6c", 0, 0, 0.2223], ["P", "6c", 0, 0, 0.2789], ["Se", "18f", 0.0009, 0.3746, 0.6274], ["Se", "18f", 0.0113, 0.6475, 0.8716]], "relaxed_in": "r²SCAN+rVV10", "starting_structure": "a measured one from the Crystallography Open Database"}, "values": {"band_gap_in_GLLB-SC_in_eV": 2.33, "excess_of_the_least_direct_gap_over_the_band_gap_in_GLLB-SC_in_eV": 0.02}, "notes_on_the_results": {"notes": ["Band gap in GLLB-SC, by GPAW, on the structure that r²SCAN+rVV10 gave: 2.33 eV, indirect, from a point near k = (0.07, 0.07, 0) to Γ. At their nearest, the two edges' k-points lie 0.13 Å⁻¹ apart. The least direct gap is 2.35 eV, at Γ. Here k is in the reciprocal axes of the conventional cell.", "The Kohn–Sham levels lie 1.66 eV apart, and the derivative discontinuity raises the empty ones by 0.67 eV.", "Band gap in r²SCAN+rVV10 itself, by our DFT code in the ground state: 1.64 eV, indirect, from a point near k = (0.03, 0.13, 0) to Γ."]}, "run_times": {"this_calculation": ["GPAW, GLLB-SC ground state and band-edge search (20 atoms, 25 k-points): 38 min on 16 vCPUs (AMD EPYC)."]}}